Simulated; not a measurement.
{"formula": "Y8Zn2Ga", "space_group": "C2/m", "property": "magnetic moments under pressure", "method": {"name": "r²SCAN, from cells of slightly less and more volume with the shape and atoms relaxed, at 0 K", "program": "dft", "known_error": "In our tests of r²SCAN on three strongly magnetic metals, the net moment's fall with pressure was within 12% of the measured one in two of them, but three times too small in YFe₂, and in 29 crystals whose d ln m/d ln V was 1 or more, another meta-GGA found no magnetic order in half, and typically differed by a factor of two in the rest."}, "caution": "The crystal's structure or ground state is in some doubt; see the notes after the results.", "values": {"log_moment_slope_with_log_volume": 2.15, "hydrostatic_bulk_modulus_GPa": 50.0}, "structure": {"cell": {"a": 18.002, "b": 5.146, "c": 6.85, "beta": 108.27}, "sites": [["Y", "4i", 0.0911, 0, 0.4584], ["Y", "4i", 0.169, 0, 0.9837], ["Y", "4i", 0.3012, 0, 0.6738], ["Y", "4i", 0.4727, 0, 0.2171], ["Zn", "4i", 0.321, 0, 0.2788], ["Ga", "2a", 0, 0, 0]], "relaxed_in": "r²SCAN", "starting_structure": "a calculated one from the Alexandria database"}, "ground_state": {"method": "r²SCAN", "program": "dft", "energy_above_hull_meV_per_atom": 56, "magnetic_order": "ferromagnetic", "kind_of_order_is_decided_in_this_method": false}, "notes_on_the_results": {"notes": ["With 2% less and more volume (steps of 0.02 in ln V), and the shape and atoms relaxed, in the same magnetic order, the pressure changes by +1.04 and −0.96 GPa, which is a bulk modulus of 50.0 GPa. Each 1% of volume changes a by 0.30%, b by 0.30% and c by 0.28%, and the angles too.", "The integral of the spin density's size, which is 0.11 μB per atom, changes by −4.72% when squeezed and by +3.88% when stretched, so d ln m/d ln V is 2.15. The net moment changes by −0.047 and +0.032 μB per formula unit.", "The remaining notes are on the crystal's structure and ground state.", "The magnetic order is undecided, since a rougher run with opposed spins, which are slight within the atomic spheres, ended near or below parallel spins and wasn't followed up. DFT often gives a metal weak moments that the real one lacks, so this one's may not be real."]}, "run_times": {"this_property": ["r²SCAN relaxation in a fixed cell, 9 runs (11 atoms, 320 k-points, spin-polarised): from 44 s to 1.8 min (both of those: 3 steps) on 16 vCPUs, summing to 11 min."]}}